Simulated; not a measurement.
{"formula": "BaSrPtSi", "space_group": "R3m", "property": "orbital make-up of the electronic states", "method": {"name": "r²SCAN+rVV10, with Löwdin's projections of the states", "program": "our DFT code", "known_error": "In our tests on 61 crystals, our DFT code and VASP agreed within 0.05 eV on a centre and 1 point on a share nine times in ten, but another choice of orbitals often changes a share by 10 to 60% of itself, and typically moves a centre by 0.1 eV, or by 0.3 for an early metal's d and 0.7 for a metal's p."}, "notes": ["Our DFT code projects the states on free atoms' orbitals, made orthogonal by Löwdin's method, and our own script averages over energy, so counts and shares are approximate.", "A shell's centre is the mean energy of the middle 80% of its filled states, over all its element's atoms, and its marks are the means around their 10% and 90% points. Its count includes its share of the bonds, so a formally empty shell has one too.", "Energies are from the Fermi level, and states are counted down to −12 eV, or −17 for Ba 5p and Si 3p. A shell may have gaps between its marks, so its centre is a mean and needn't be a level. Weight in a distant band can pull a mark far out, and the centre too.", "Densities of states are of both spins, and are converged to about 5%, except beside narrow peaks and in dips. Those at the Fermi level are averaged over about 0.1 eV, so beside a steep edge they take in its tail.", "The rest of the states lies in shells that aren't named, such as most elements' outer s, or in no orbital, as between the atoms. Most metals' empty p shells aren't projected on, so their neighbours' counts and shares take in part of that weight.", "The empty d shells of Ba and Sr are projected on for the shares, and not for the counts.", "The d shells of Ba and Sr are wide enough to take in part of the neighbours' states, so their weight at the Fermi level can be too high.", "These states are calculated without spin–orbit coupling, which would split Ba 5p and Pt 5d."], "values": {"filled_shells": {"Ba 5p": {"electrons_per_atom": 6.0, "centre_eV": -14.04, "lower_mark_eV": -14.3, "upper_mark_eV": -13.8}, "Pt 5d": {"electrons_per_atom": 9.2, "centre_eV": -3.56, "lower_mark_eV": -4.9, "upper_mark_eV": -2.1}, "Si 3p": {"electrons_per_atom": 3.5, "centre_eV": -2.62, "lower_mark_eV": -5.0, "upper_mark_eV": -0.3}}, "states_at_the_fermi_level_per_eV_per_atom": 0.91, "mean_states_per_eV_per_atom_in_ranges_from_the_fermi_level": {"−1.5 to 0 eV": 0.64, "−0.3 to 0 eV": 0.72, "0 to 0.3 eV": 0.81, "0 to 1.5 eV": 0.86}, "shares_at_the_fermi_level_percent": {"Si 3p": 26, "Ba 5d": 26, "Sr 4d": 20, "Pt 5d": 13, "the rest": 15}, "states_at_the_fermi_level_per_eV_per_atom_of_its_element": {"Ba 5d": 0.94, "Sr 4d": 0.73, "Pt 5d": 0.47, "Si 3p": 0.95}}, "structure": {"cell": {"a": 4.284, "c": 25.7}, "sites": [["Ba", "3a", 0, 0, 0], ["Sr", "3a", 0, 0, 0.1663], ["Pt", "3a", 0, 0, 0.4201], ["Si", "3a", 0, 0, 0.7536]], "relaxed_in": "r²SCAN+rVV10", "starting_structure": "a calculated one from the Alexandria database"}, "ground_state": {"method": "r²SCAN+rVV10", "program": "our DFT code", "energy_above_hull_meV_per_atom": 88, "magnetic_order": "none"}, "notes_on_the_results": {"notes": ["Within 1.5 eV of the Fermi level the density of states, per eV and atom and averaged over about 0.1 eV, is highest (1.31) at +1.20 eV. Within 1.5 eV of the Fermi level it is lowest (0.15) at the lower end of that range."]}, "run_times": {"this_property": ["Our DFT code, r²SCAN+rVV10 single point with density of states, 2 runs (4 atoms, 10×10×10 k-mesh, 18×18×18 k-mesh for the density of states): 30 to 32 s each on 16 vCPUs (AMD EPYC).", "Of these, the runs added for the analysis of the shells (methods run: r²SCAN+rVV10) used 8.0 vCPU-minutes.", "Of these, the runs added for the analysis of the Fermi level (methods run: r²SCAN+rVV10) used 8.5 vCPU-minutes.", "A calculation may also rest on runs that weren't added for it."]}}